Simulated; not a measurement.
{"material": "amorphous SiO₂/largely crystalline HfO₂ with an oxide layer of 50% Gd and 50% Tm", "family": "dipole layers between amorphous silica and largely crystalline hafnia", "design": {"dopant": "Tm", "codopant": "Gd", "share": 50}, "added_cations_1e14_per_cm2": {"Gd": 3.63, "Tm": 3.63}, "method": "Learned potentials made this structure. NEP89 quenched the two films, and PET-MAD relaxed them, and then, with every mass set to 25 u, melted the middle of the stack at 5000 K, held it at 3200 K for 4.5 ps, cooled it to 1400 K in 9 ps and then to 100 K, and relaxed it. r²SCAN in VASP at 420 eV (PAW, Γ point, dipole correction) then relaxed it for up to 12 steps, towards 0.12 eV/Å. Atoms tagged 0 stayed where the potentials put them, and those tagged 2 moved as one body. A threshold shift is the vacuum step of a blank, which is the same stack with a layer of HfO₂, less this stack's. The learned potential is poor for open 4f shells, so it melted Y in place of Gd, and only the DFT relaxation tells the two apart. There Gd is trivalent, with its 4f electrons held in the core, so their levels are left out of the gap. The learned potential is poor for open 4f shells, so it melted Lu in place of Tm, and only the DFT relaxation tells the two apart. There Tm is trivalent, with its 4f electrons held in the core, so their levels are left out of the gap. Our DFT code has no PAW file of Eu, Gd or Yb with 4f in the core, so VASP calculated these cells. The undoped ones are our DFT code's.", "check_against_measurements": "This method missed its check: for six elements, differences between mean shifts were 0.32 V off, where 0.25 was allowed and predicting no change gives 0.44. That supports a large change's direction, and not its size. The other quantities are unchecked. Measured with Gd alone, in other stacks: about −0.35 V from a cap of unknown dose, though +0.11 V without the gate's silicon overlayer (Caraveo-Frescas et al., Applied Physics Letters, 2012). No measured shift was compared for Tm.", "limits": "There is no silicon channel, gate metal or fixed charge, and the layer was put at the interface by hand. The potentials have no explicit long-range electrostatics. PET-MAD's energies favour large dipoles more than r²SCAN's do, so it probably exaggerates differences between layers. The slab's free faces can set its gap. The melt's height is fixed by an assumed volume for each oxide, which the added thickness mostly repeats.", "note": "This is one small glass. Its step scatters from glass to glass by 0.6 to 1.2 V, depending on the layer, so only the mean of many is a prediction. A state's shares are of its weight inside VASP's PAW spheres, and another division would give other shares.", "caution": "Some of these results are doubtful; see the notes after them.", "zero_of_the_shifts": "The blank only adds HfO₂ to HfO₂, which should shift nothing, yet its vacuum step lies 0.26 ± 0.05 V from that of the stack with no layer, for an unknown cause. So the zero of these shifts is unsure by about that much, and those from the blank were mostly more negative than the measured ones.", "threshold_shift_of_all_cells_V": {"mean": -0.281, "standard_error": 0.082, "cells": 128, "mean_from_the_stack_with_no_layer": -0.016}, "r2SCAN": {"vacuum_step_hafnia_less_silica_eV": -0.507, "slab_gap_eV": 4.055, "highest_filled_state_shares": {"O": 0.93, "Si": 0.0, "Hf": 0.05, "Gd": 0.0, "Tm": 0.01}, "lowest_empty_state_shares": {"O": 0.45, "Si": 0.28, "Hf": 0.03, "Gd": 0.1, "Tm": 0.14}, "threshold_shift_V": -0.993, "largest_force_left_eV_per_angstrom": 0.081, "dopants": {"Gd": {"effective_coordination_number": 5.36, "oxygen_bond_angstrom": 2.328, "share_of_its_oxygens_on_Si": 0.37, "share_of_its_oxygens_on_Hf": 0.68}, "Tm": {"effective_coordination_number": 4.95, "oxygen_bond_angstrom": 2.178, "share_of_its_oxygens_on_Si": 0.38, "share_of_its_oxygens_on_Hf": 0.67}}, "Si_O_Si_bridges": 41, "oxygens_on_one_Si": 14, "O_O_bonds": 0}, "structure_from_the_learned_potentials": {"cell_angstrom": [10.5, 10.5, 29.0], "elements": "O Si O O O O Si O O O Si O O O Si O O Si O Si O Si O O O Si O Si Si O Si Si O O O O Si O O O O O Si O O O O O Si Si Si Si O O O O O O O O Si O O Si Si Si O O Si O Si O O Hf O Hf Hf Hf Hf O Hf O Hf Hf O O Hf O Hf O Hf O Hf O O Hf O O O Hf O Hf O O O O O O O O O O Hf O O O O O O O O O O O Hf Hf Hf O Hf O O Hf O O O O Hf O Hf O Hf O O O O Gd Tm Gd O O Gd O O Gd O Tm O Tm O O O O O Tm", "tags": "01010000100110100100010101110100001000111101111011010101101111101001001111221122122112121211222211111221222112212122211112221221111212111222212111111111111111111111", "positions_angstrom": [[2.121, 7.28, 5.132], [6.119, 9.386, 9.637], [10.264, 1.556, 7.867], [4.531, 1.779, 14.25], [2.691, 8.242, 7.621], [8.355, 8.876, 6.686], [4.831, 10.38, 6.015], [0.05, 10.174, 5.906], [6.31, 3.185, 9.957], [6.27, 8.581, 8.254], [0.687, 0.964, 6.643], [10.144, 9.436, 10.656], [1.678, 2.511, 9.672], [10.127, 7.461, 5.503], [0.686, 8.196, 10.999], [0.096, 8.623, 7.919], [5.405, 4.219, 6.282], [5.269, 4.542, 9.85], [1.073, 3.748, 7.472], [0.381, 2.865, 8.626], [3.674, 9.359, 5.437], [6.681, 1.701, 10.59], [3.021, 3.514, 5.608], [10.082, 0.8, 14.06], [0.8, 4.905, 5.148], [0.094, 1.722, 15.399], [0.893, 0.686, 16.437], [4.429, 1.451, 12.696], [0.868, 6.426, 5.715], [3.736, 4.073, 10.09], [1.425, 3.586, 5.896], [3.498, 0.993, 8.238], [4.831, 1.484, 5.541], [4.603, 10.494, 7.608], [7.455, 9.071, 10.54], [6.742, 6.724, 6.524], [9.913, 8.779, 6.456], [4.023, 2.496, 7.84], [3.23, 0.411, 9.757], [6.593, 5.803, 13.415], [8.732, 9.625, 12.768], [6.093, 0.542, 9.61], [6.857, 8.356, 6.768], [5.664, 5.565, 11.039], [2.158, 8.933, 11.481], [9.975, 3.768, 9.651], [7.87, 5.786, 15.526], [1.055, 6.288, 7.334], [5.151, 5.793, 12.581], [7.662, 4.788, 14.227], [1.317, 7.613, 8.224], [9.711, 9.688, 14.135], [0.813, 2.128, 5.493], [0.092, 7.046, 11.922], [2.126, 0.716, 7.386], [5.97, 1.655, 12.079], [3.277, 2.26, 11.903], [6.137, 9.443, 5.772], [8.212, 1.062, 10.946], [1.311, 7.332, 9.77], [3.502, 9.794, 10.908], [1.583, 4.133, 11.868], [4.188, 4.59, 13.0], [5.452, 5.758, 6.895], [8.67, 9.958, 11.162], [3.242, 7.932, 6.104], [4.287, 6.706, 6.288], [4.73, 8.89, 10.337], [4.372, 2.923, 6.297], [5.309, 5.519, 8.502], [2.536, 3.268, 10.85], [8.851, 4.483, 13.169], [6.419, 1.633, 19.002], [9.765, 3.487, 19.65], [2.598, 3.484, 21.847], [4.348, 4.898, 22.333], [5.94, 3.511, 19.659], [1.266, 8.97, 16.438], [4.348, 10.145, 22.346], [6.102, 6.01, 22.053], [9.681, 8.575, 19.718], [9.597, 3.48, 21.851], [0.848, 4.896, 22.333], [2.621, 8.704, 19.65], [6.527, 1.118, 16.165], [2.598, 0.758, 22.05], [0.613, 6.14, 18.21], [4.347, 8.771, 23.818], [4.871, 9.964, 15.862], [7.844, 3.523, 23.806], [5.24, 2.897, 16.01], [2.57, 10.419, 18.469], [9.599, 2.229, 23.435], [2.597, 8.732, 21.863], [4.344, 3.526, 23.804], [0.849, 10.144, 22.346], [5.953, 4.113, 17.631], [9.808, 4.547, 17.951], [4.157, 1.34, 16.834], [0.704, 0.78, 18.585], [0.579, 8.877, 14.337], [7.85, 4.896, 22.336], [0.848, 6.33, 23.864], [0.694, 4.864, 20.237], [4.348, 1.087, 23.863], [6.095, 3.486, 21.849], [6.096, 8.733, 21.863], [0.984, 7.511, 19.717], [6.388, 6.943, 18.431], [0.849, 1.086, 23.865], [0.851, 3.524, 23.804], [7.833, 4.352, 19.937], [2.598, 7.477, 23.442], [7.822, 9.488, 19.934], [7.854, 6.33, 23.867], [9.598, 0.753, 22.055], [6.1, 0.758, 22.053], [2.604, 8.028, 17.641], [10.032, 9.608, 17.976], [4.545, 4.868, 20.22], [0.768, 10.036, 20.248], [9.599, 6.008, 22.049], [9.596, 8.729, 21.862], [4.348, 6.331, 23.862], [5.976, 8.481, 19.605], [7.847, 10.143, 22.348], [6.098, 2.234, 23.434], [6.048, 9.87, 14.293], [4.507, 0.81, 18.74], [0.339, 7.261, 16.613], [4.106, 2.461, 19.644], [2.599, 2.234, 23.432], [4.417, 9.922, 20.255], [2.597, 6.01, 22.048], [1.141, 2.553, 19.225], [5.72, 9.715, 17.929], [2.544, 4.244, 14.164], [7.848, 1.085, 23.868], [9.6, 7.476, 23.442], [0.848, 8.771, 23.818], [6.1, 7.479, 23.444], [9.131, 6.925, 18.842], [7.843, 8.77, 23.82], [4.188, 7.485, 19.594], [9.317, 1.608, 19.026], [7.57, 1.186, 14.365], [2.653, 7.939, 13.625], [7.911, 0.505, 17.786], [9.103, 1.903, 16.044], [5.276, 7.911, 15.978], [4.274, 6.457, 17.572], [3.819, 4.225, 15.711], [8.555, 9.422, 15.231], [6.827, 7.842, 14.558], [3.007, 9.288, 15.269], [7.853, 5.558, 17.733], [1.045, 2.921, 14.872], [2.637, 3.988, 19.686], [6.865, 3.416, 14.69], [2.43, 5.302, 18.044], [4.586, 7.261, 12.96], [3.987, 10.41, 12.33], [2.055, 6.07, 14.269], [10.149, 4.892, 11.534]]}, "structure_after_r2SCAN": {"cell_angstrom": [10.5, 10.5, 29.0], "elements": "O Si O O O O Si O O O Si O O O Si O O Si O Si O Si O O O Si O Si Si O Si Si O O O O Si O O O O O Si O O O O O Si Si Si Si O O O O O O O O Si O O Si Si Si O O Si O Si O O Hf O Hf Hf Hf Hf O Hf O Hf Hf O O Hf O Hf O Hf O Hf O O Hf O O O Hf O Hf O O O O O O O O O O Hf O O O O O O O O O O O Hf Hf Hf O Hf O O Hf O O O O Hf O Hf O Hf O O O O Gd Tm Gd O O Gd O O Gd O Tm O Tm O O O O O Tm", "tags": "01010000100110100100010101110100001000111101111011010101101111101001001111221122122112121211222211111221222112212122211112221221111212111222212111111111111111111111", "positions_angstrom": [[2.121, 7.28, 5.132], [6.132, 9.424, 9.613], [10.264, 1.556, 7.867], [4.587, 1.818, 14.187], [2.691, 8.242, 7.621], [8.355, 8.876, 6.686], [4.831, 10.38, 6.015], [0.05, 10.174, 5.906], [6.364, 3.233, 9.865], [6.27, 8.581, 8.254], [0.687, 0.964, 6.643], [10.16, 9.52, 10.564], [1.672, 2.556, 9.676], [10.127, 7.461, 5.503], [0.668, 8.267, 10.965], [0.096, 8.623, 7.919], [5.405, 4.219, 6.282], [5.309, 4.564, 9.833], [1.073, 3.748, 7.472], [0.381, 2.865, 8.626], [3.674, 9.359, 5.437], [6.69, 1.753, 10.502], [3.021, 3.514, 5.608], [10.125, 1.104, 13.804], [0.8, 4.905, 5.148], [0.127, 2.077, 15.126], [0.941, 1.087, 16.18], [4.421, 1.511, 12.641], [0.868, 6.426, 5.715], [3.786, 4.08, 10.065], [1.425, 3.586, 5.896], [3.498, 0.993, 8.238], [4.831, 1.484, 5.541], [4.603, 10.494, 7.608], [7.471, 9.126, 10.518], [6.742, 6.724, 6.524], [9.913, 8.779, 6.456], [4.023, 2.496, 7.84], [3.231, 0.475, 9.755], [6.637, 6.076, 13.289], [8.796, 9.72, 12.705], [6.12, 0.576, 9.54], [6.857, 8.356, 6.768], [5.763, 5.628, 10.955], [2.15, 8.997, 11.408], [9.944, 3.78, 9.593], [7.989, 6.041, 15.34], [1.055, 6.288, 7.334], [5.206, 6.002, 12.448], [7.692, 5.047, 14.078], [1.317, 7.613, 8.224], [9.796, 9.994, 14.028], [0.813, 2.128, 5.493], [-0.016, 7.149, 11.855], [2.126, 0.716, 7.386], [5.929, 1.753, 11.96], [3.246, 2.334, 11.901], [6.137, 9.443, 5.772], [8.212, 1.129, 10.906], [1.309, 7.346, 9.771], [3.502, 9.834, 10.867], [1.63, 4.305, 11.771], [4.223, 4.812, 12.86], [5.452, 5.758, 6.895], [8.694, 10.028, 11.105], [3.242, 7.932, 6.104], [4.287, 6.706, 6.288], [4.729, 8.949, 10.282], [4.372, 2.923, 6.297], [5.309, 5.519, 8.502], [2.55, 3.339, 10.824], [8.84, 4.612, 13.023], [6.556, 2.029, 18.67], [9.946, 3.858, 19.369], [2.756, 3.894, 21.556], [4.506, 5.308, 22.041], [6.09, 3.872, 19.409], [1.348, 9.329, 16.279], [4.506, 10.555, 22.055], [6.26, 6.42, 21.761], [9.845, 8.956, 19.469], [9.754, 3.89, 21.56], [1.006, 5.305, 22.041], [2.76, 9.084, 19.398], [6.59, 1.446, 15.909], [2.755, 1.168, 21.759], [0.796, 6.541, 17.986], [4.504, 9.181, 23.527], [4.982, 10.399, 15.613], [8.002, 3.932, 23.514], [5.349, 3.238, 15.888], [2.709, 10.758, 18.179], [9.756, 2.639, 23.143], [2.755, 9.142, 21.571], [4.502, 3.936, 23.512], [1.007, 10.554, 22.055], [6.044, 4.518, 17.396], [9.996, 4.933, 17.702], [4.255, 1.718, 16.67], [0.867, 1.169, 18.317], [0.683, 9.211, 14.186], [8.008, 5.306, 22.045], [1.005, 6.74, 23.572], [0.86, 5.25, 19.958], [4.506, 1.497, 23.572], [6.253, 3.896, 21.557], [6.253, 9.143, 21.572], [1.125, 7.902, 19.518], [6.584, 7.353, 18.209], [1.006, 1.496, 23.573], [1.008, 3.934, 23.512], [7.992, 4.709, 19.63], [2.756, 7.887, 23.151], [7.984, 9.886, 19.651], [8.011, 6.74, 23.575], [9.756, 1.163, 21.764], [6.258, 1.168, 21.761], [2.656, 8.324, 17.455], [10.257, 9.947, 17.727], [4.717, 5.268, 19.914], [0.92, 10.445, 19.979], [9.757, 6.418, 21.757], [9.754, 9.139, 21.57], [4.506, 6.741, 23.571], [6.134, 8.885, 19.346], [8.004, 10.553, 22.057], [6.256, 2.644, 23.142], [6.182, 10.182, 14.042], [4.662, 1.182, 18.524], [0.433, 7.619, 16.382], [4.29, 2.807, 19.48], [2.757, 2.644, 23.141], [4.554, 10.305, 19.999], [2.754, 6.42, 21.756], [1.301, 2.924, 18.968], [5.823, 10.082, 17.675], [2.579, 4.572, 14.016], [8.006, 1.494, 23.577], [9.757, 7.886, 23.151], [1.006, 9.181, 23.527], [6.258, 7.889, 23.152], [9.305, 7.308, 18.611], [8.001, 9.18, 23.528], [4.353, 7.903, 19.342], [9.488, 2.004, 18.683], [7.616, 1.532, 14.064], [2.834, 8.285, 13.568], [8.074, 0.814, 17.465], [9.133, 2.29, 15.737], [5.332, 8.286, 15.713], [4.444, 6.819, 17.37], [3.868, 4.432, 15.507], [8.671, 9.822, 15.181], [6.953, 8.168, 14.359], [3.102, 9.7, 15.155], [8.033, 5.923, 17.552], [1.056, 3.282, 14.597], [2.803, 4.348, 19.408], [6.829, 3.712, 14.487], [2.568, 5.65, 17.768], [4.649, 7.488, 12.731], [3.966, 10.46, 12.29], [2.193, 6.414, 14.154], [10.152, 4.999, 11.421]]}, "notes_on_the_results": {"known_limit": "Where our DFT code holds a lanthanide's 4f shell in the core, it uses pslibrary's PAW files with an added f projector. That projector was set by agreement with VASP, so a repeat in VASP isn't wholly independent. "}, "run_times": ["melt and quench of 2 cells with the learned potential PET-MAD, 64 runs (164 atoms): 3,252 to 5,712 s each on 4 vCPUs (AMD EPYC, Intel Xeon).", "r²SCAN relaxation in VASP, 128 runs (164 atoms): 1,380 to 11,804 s each on 16 vCPUs (AMD EPYC, Intel Xeon).", "HSE06 single point in VASP, 4 runs (164 atoms): 1,364 to 2,276 s each on 16 vCPUs (AMD EPYC)."]}